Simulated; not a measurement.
{"formula": "ScGa2", "space_group": "Imma", "property": "surface energy and work function", "of": {"face": "(0 0 1)", "termination": "2 Ga, with Sc at 0.78 Å beneath it as cut"}, "method": {"name": "r²SCAN on a slab", "program": "dft", "known_error": "In our r²SCAN tests, work functions were 0.2 eV too low on average and up to 0.7 (37 faces of 16 crystals), and five elements' mean surface energies within 21% of measurement; compounds' are untested."}, "notes": ["The surface stress is rough: in our test on one face of a metal, it went from 0.8 to 1.9 N/m with the mesh and the thickness.", "The cut breaks 29.7 Sc–Ga (2.96 to 3.43 Å), 14.8 Ga–Ga (2.50 Å) and 7.4 Sc–Sc (3.63 Å) bonds per nm², for the two new faces together.", "The slab is bare and stoichiometric. A learned potential (PET-OMat) chose its cut and starting positions, from which r²SCAN relaxed it. A reconstruction may have been missed, and no other thickness was tried."], "caution": "The crystal's structure or ground state is in some doubt; see the notes after the results.", "structure": {"cell": {"a": 4.086, "b": 6.6, "c": 7.868}, "sites": [["Sc", "4e", 0, 0.25, 0.0596], ["Ga", "8h", 0, 0.0466, 0.6588]], "relaxed_in": "r²SCAN", "starting_structure": "a measured one from the Crystallography Open Database", "slab": {"atoms": 24, "thickness_A": 15.7, "surface_cell": {"a": 4.09, "b": 6.6, "gamma": 90.0}}}, "values": {"surface_energy_J_per_m2": 1.35, "work_function_eV": 4.47, "tensile_surface_stress_averaged_over_directions_N_per_m": 1.0, "outer_atoms_move_out_from_slab_middle_A": {"Ga": -0.04}}, "ground_state": {"method": "r²SCAN", "program": "dft", "energy_above_hull_meV_per_atom": 0, "magnetic_order": "none"}, "notes_on_the_results": {"notes": ["Another cut of this face gives 1.19 J/m².", "The remaining notes are on the crystal's structure and ground state.", "Learned potentials relaxed some other structures of this formula and put them higher, and DFT didn't calculate them, so one may still be lower."]}, "run_times": {"this_property": ["The learned potential PET-OMat, first guess at the structure, which DFT may not use (6 atoms): 6 s on 4 vCPUs (Intel Xeon).", "The learned potential PET-OMat, screening and relaxations of candidate slabs, 3 runs (at most 112 atoms): from 29 s (1 face) to 2.2 min (12 faces) on 16 vCPUs (AMD EPYC), summing to 3.2 min.", "r²SCAN relaxation in a fixed cell, 5 runs (cell with vacuum): from 18 s (18 atoms, 81 k-points, 4 steps) to 39 s (30 atoms, 36 k-points, 5 steps) on 16 vCPUs (AMD EPYC), summing to 2.2 min.", "r²SCAN single point, 8 runs: from 19 s (6 atoms, 2,430 k-points) to 34 s (18 atoms, 196 k-points, cell with vacuum) on 16 vCPUs (AMD EPYC), summing to 3.7 min.", "Together these used 2.5 vCPU-hours.", "These runs were for 5 cuts of its faces together."]}}